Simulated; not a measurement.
{"material": "GaAs₀.₇₅P₀.₁₈₇₅Sb₀.₀₆₂₅/Ge on Ge(110)", "family": "junctions between semiconductors of different families", "design": {"substrate": "Ge", "face": "110", "first": "GaAs0.75P0.1875Sb0.0625", "second": "Ge"}, "junction": "GaAs₀.₇₅P₀.₁₈₇₅Sb₀.₀₆₂₅/Ge on Ge(110)", "substrate": "Ge", "face": "110", "method": "VASP. Each layer is strained to the substrate's lattice and relaxed in r²SCAN+rVV10. Its band edges are HSE06's, plus the shift that spin–orbit coupling gives the valence edge in r²SCAN. A superlattice of the two, relaxed in r²SCAN, lines them up. An alloy's conduction edge is the centre of its lowest unfolded valley. Its valence edge comes from the centre of its cell's three top levels, split again by the standard three-band formula, with its parents' calculated splitting under this strain and the cell's own strength of spin–orbit coupling.", "check_against_measurements": {"summary": "Against 14 measured junctions between families, the barrier for holes missed by 0.38 eV on average and by up to 0.75. Ten have germanium or its tin alloy as one side, six of them from one laboratory, and all ten steps came out too large in size. Only two join a III–V to a II–VI, and both came out about 0.2 eV too small. The other two, with silicon and copper chloride, came out 0.6 eV too small, and silicon-rich layers were left out of these rules after that was seen. Ten were measured on (001), where the offset depends on the interface's make-up, and all were calculated on (110). Barriers for electrons missed by 0.34 on average, their changes were no better than predicting none, and the gaps weren't scored.", "properties": {"barrier for holes": {"bar": "missed, with values 0.38 eV off on average against a bar of 0.34, though its error in a change is 0.17 where predicting no change has 0.49", "least_change_taken_as_resolved": "0.65 eV"}}, "failed": {"barrier for electrons": "an error in a change of 0.34 eV, against a bar of 0.17 and 0.33 for predicting no change"}}, "limits": "The atoms are at rest and the interfaces abrupt. Each layer is taken as coherent and uniform, whether or not it could be grown so. This method's gaps are mostly too small, by up to about 0.3 eV in cubic III–V compounds, 0.5 in cubic II–VI ones and 0.9 in ZnO, so it can close a narrow gap that is really open. Real interfaces between families mix and dope each other, which is left out. Against the centre of the top levels in cells of 256 atoms, in r²SCAN without spin–orbit coupling, an alloy's valence edge was mostly within 0.04 eV, but up to 0.12 too low in alloys of very unlike anions, whose highest, partly localised level lay up to 0.18 above it. The small cell also mixes the valleys, so the conduction edge can lie 0.3 eV above the cell's lowest level, and is then uncertain by about 0.1.", "definition": "A barrier is the step in energy that a carrier meets in passing from the first layer into the second, as the mean of the superlattice's two interfaces. For electrons it is the second layer's conduction edge less the first's, and for holes the first layer's valence edge less the second's.", "barriers_eV": {"HSE06": {"electrons": -0.052, "holes": -0.567}, "HSE06 with spin–orbit coupling": {"electrons": -0.052, "holes": -0.559}}, "alignment_as_calculated": "of type I, with both carriers in the second layer, though its smaller barrier is near enough to zero for the method's error to change the type", "first_layer": {"material": "GaAs0.75P0.1875Sb0.0625", "cell": "one special quasirandom structure of 32 atoms", "unstrained_a_by_Vegards_law_A": 5.639, "mean_strain_in_plane_percent": 0.2, "strain_along_growth_axis_percent": -0.11, "mean_tensile_stress_in_plane_GPa": 0.3, "mean_bond_lengths_A": {"Ga–As": 2.45, "Ga–P": 2.384, "Ga–Sb": 2.569}, "band_gap_eV": {"HSE06": 1.431, "HSE06 with spin–orbit coupling": 1.327}, "HSE06_valleys_above_conduction_edge_eV": {"Γ": [0.0], "L": [0.26, 0.26, 0.29, 0.29], "Δ": [0.49, 0.5, 0.5], "X": [0.55, 0.55, 0.56]}, "splitting_of_top_two_valence_bands_from_its_parents_under_this_strain_eV": 0.014, "small_cells_own_highest_level_above_the_valence_edge_eV": 0.027, "structure_before_relaxing": {"cell_A": [[7.99, 0.0, 0.0], [0.0, 11.3, 0.0], [0.0, 0.0, 7.965]], "symbols": ["Ga", "As", "Ga", "As", "Ga", "As", "Ga", "As", "Ga", "As", "Ga", "As", "Ga", "Sb", "Ga", "As", "Ga", "As", "Ga", "P", "Ga", "P", "Ga", "As", "Ga", "As", "Ga", "As", "Ga", "P", "Ga", "As"], "positions_A": [[0.0, 0.0, 0.996], [0.0, 1.412, 2.987], [1.998, 2.825, 2.987], [1.998, 4.238, 0.996], [0.0, 0.0, 4.978], [0.0, 1.412, 6.97], [1.998, 2.825, 6.97], [1.998, 4.238, 4.978], [0.0, 5.65, 0.996], [0.0, 7.062, 2.987], [1.998, 8.475, 2.987], [1.998, 9.888, 0.996], [0.0, 5.65, 4.978], [0.0, 7.062, 6.97], [1.998, 8.475, 6.97], [1.998, 9.888, 4.978], [3.995, 0.0, 0.996], [3.995, 1.412, 2.987], [5.993, 2.825, 2.987], [5.993, 4.238, 0.996], [3.995, 0.0, 4.978], [3.995, 1.412, 6.97], [5.993, 2.825, 6.97], [5.993, 4.238, 4.978], [3.995, 5.65, 0.996], [3.995, 7.062, 2.987], [5.993, 8.475, 2.987], [5.993, 9.888, 0.996], [3.995, 5.65, 4.978], [3.995, 7.062, 6.97], [5.993, 8.475, 6.97], [5.993, 9.888, 4.978]]}, "structure_after_relaxing": {"cell_A": [[7.99, 0.0, 0.0], [0.0, 11.3, 0.0], [0.0, 0.0, 7.966]], "symbols": ["Ga", "As", "Ga", "As", "Ga", "As", "Ga", "As", "Ga", "As", "Ga", "As", "Ga", "Sb", "Ga", "As", "Ga", "As", "Ga", "P", "Ga", "P", "Ga", "As", "Ga", "As", "Ga", "As", "Ga", "P", "Ga", "As"], "positions_A": [[0.001, -0.01, 0.983], [-0.009, 1.423, 2.98], [2.02, 2.811, 2.985], [2.024, 4.218, 0.997], [-0.006, 0.001, 4.991], [-0.006, 1.429, 6.977], [2.043, 2.788, 6.974], [2.031, 4.214, 4.978], [-0.053, 5.521, 1.068], [-0.008, 7.047, 2.975], [2.01, 8.472, 2.979], [2.03, 9.914, 0.996], [-0.0, 5.561, 4.9], [-0.004, 7.056, 6.977], [2.132, 8.499, 6.979], [2.03, 9.912, 4.98], [3.996, 0.061, 0.965], [4.002, 1.423, 2.981], [5.966, 2.848, 2.944], [5.958, 4.21, 0.997], [4.002, 0.071, 5.01], [4.002, 1.429, 6.978], [5.948, 2.823, 7.013], [5.962, 4.213, 4.978], [4.038, 5.648, 0.957], [4.003, 7.051, 2.98], [5.98, 8.484, 2.987], [5.962, 9.914, 0.995], [3.999, 5.687, 5.019], [4.006, 7.053, 6.979], [5.864, 8.51, 6.969], [5.962, 9.915, 4.979]]}}, "second_layer": {"material": "Ge", "cell": "four atoms", "unstrained_a_by_Vegards_law_A": 5.65, "mean_strain_in_plane_percent": 0.0, "strain_along_growth_axis_percent": -0.0, "mean_tensile_stress_in_plane_GPa": -0.1, "mean_bond_lengths_A": {"Ge–Ge": 2.447}, "band_gap_eV": {"HSE06": 0.812, "HSE06 with spin–orbit coupling": 0.716}, "HSE06_valleys_above_conduction_edge_eV": {"L": [-0.0, -0.0, 0.0, 0.0], "Γ": [0.09], "Δ": [0.24, 0.24, 0.24], "X": [0.44, 0.44, 0.44]}, "r2SCAN_splitting_of_top_two_valence_bands_eV": 0.0, "structure_before_relaxing": {"cell_A": [[3.995, 0.0, 0.0], [0.0, 5.65, 0.0], [0.0, 0.0, 3.995]], "symbols": ["Ge", "Ge", "Ge", "Ge"], "positions_A": [[0.0, 0.0, 0.999], [0.0, 1.412, 2.996], [1.998, 2.825, 2.996], [1.998, 4.238, 0.999]]}, "structure_after_relaxing": {"cell_A": [[3.995, 0.0, 0.0], [0.0, 5.65, 0.0], [0.0, 0.0, 3.995]], "symbols": ["Ge", "Ge", "Ge", "Ge"], "positions_A": [[0.0, 0.0, 0.999], [0.0, 1.412, 2.996], [1.998, 2.825, 2.996], [1.998, 4.238, 0.999]]}}, "superlattice_before_relaxing": {"cell_A": [[7.99, 0.0, 0.0], [0.0, 11.3, 0.0], [0.0, 0.0, 31.912]], "symbols": ["Ga", "As", "Ga", "As", "Ga", "As", "Ga", "As", "Ga", "As", "Ga", "As", "Ga", "Sb", "Ga", "As", "Ga", "As", "Ga", "P", "Ga", "P", "Ga", "As", "Ga", "As", "Ga", "As", "Ga", "P", "Ga", "As", "Ga", "As", "Ga", "As", "Ga", "As", "Ga", "As", "Ga", "As", "Ga", "As", "Ga", "Sb", "Ga", "As", "Ga", "As", "Ga", "P", "Ga", "P", "Ga", "As", "Ga", "As", "Ga", "As", "Ga", "P", "Ga", "As", "Ge", "Ge", "Ge", "Ge", "Ge", "Ge", "Ge", "Ge", "Ge", "Ge", "Ge", "Ge", "Ge", "Ge", "Ge", "Ge", "Ge", "Ge", "Ge", "Ge", "Ge", "Ge", "Ge", "Ge", "Ge", "Ge", "Ge", "Ge", "Ge", "Ge", "Ge", "Ge", "Ge", "Ge", "Ge", "Ge", "Ge", "Ge", "Ge", "Ge", "Ge", "Ge", "Ge", "Ge", "Ge", "Ge", "Ge", "Ge", "Ge", "Ge", "Ge", "Ge", "Ge", "Ge", "Ge", "Ge", "Ge", "Ge", "Ge", "Ge", "Ge", "Ge", "Ge", "Ge"], "positions_A": [[0.001, 11.29, 0.983], [7.981, 1.423, 2.98], [2.02, 2.811, 2.985], [2.024, 4.218, 0.997], [7.985, 0.001, 4.991], [7.984, 1.429, 6.977], [2.043, 2.788, 6.974], [2.031, 4.214, 4.978], [7.938, 5.521, 1.068], [7.982, 7.047, 2.975], [2.01, 8.472, 2.979], [2.03, 9.914, 0.996], [7.99, 5.561, 4.9], [7.986, 7.056, 6.977], [2.132, 8.499, 6.979], [2.03, 9.912, 4.98], [3.996, 0.061, 0.965], [4.002, 1.423, 2.981], [5.966, 2.848, 2.944], [5.958, 4.21, 0.997], [4.002, 0.071, 5.01], [4.002, 1.429, 6.978], [5.948, 2.823, 7.013], [5.962, 4.213, 4.978], [4.038, 5.648, 0.957], [4.003, 7.051, 2.98], [5.98, 8.484, 2.987], [5.962, 9.914, 0.995], [3.999, 5.687, 5.019], [4.006, 7.053, 6.979], [5.864, 8.51, 6.969], [5.962, 9.915, 4.979], [0.001, 11.29, 8.949], [7.981, 1.423, 10.945], [2.02, 2.811, 10.95], [2.024, 4.218, 8.963], [7.985, 0.001, 12.956], [7.984, 1.429, 14.943], [2.043, 2.788, 14.94], [2.031, 4.214, 12.944], [7.938, 5.521, 9.033], [7.982, 7.047, 10.941], [2.01, 8.472, 10.945], [2.03, 9.914, 8.961], [7.99, 5.561, 12.866], [7.986, 7.056, 14.943], [2.132, 8.499, 14.944], [2.03, 9.912, 12.945], [3.996, 0.061, 8.931], [4.002, 1.423, 10.946], [5.966, 2.848, 10.91], [5.958, 4.21, 8.962], [4.002, 0.071, 12.976], [4.002, 1.429, 14.944], [5.948, 2.823, 14.978], [5.962, 4.213, 12.943], [4.038, 5.648, 8.923], [4.003, 7.051, 10.946], [5.98, 8.484, 10.953], [5.962, 9.914, 8.961], [3.999, 5.687, 12.985], [4.006, 7.053, 14.944], [5.864, 8.51, 14.935], [5.962, 9.915, 12.945], [7.99, 0.0, 16.93], [7.99, 1.412, 18.928], [1.998, 2.825, 18.928], [1.998, 4.238, 16.93], [7.99, 0.0, 20.925], [7.99, 1.412, 22.923], [1.998, 2.825, 22.923], [1.998, 4.238, 20.925], [7.99, 0.0, 24.92], [7.99, 1.412, 26.918], [1.998, 2.825, 26.918], [1.998, 4.238, 24.92], [7.99, 0.0, 28.916], [7.99, 1.412, 30.913], [1.998, 2.825, 30.913], [1.998, 4.238, 28.916], [7.99, 5.65, 16.93], [7.99, 7.062, 18.928], [1.998, 8.475, 18.928], [1.998, 9.888, 16.93], [7.99, 5.65, 20.925], [7.99, 7.062, 22.923], [1.998, 8.475, 22.923], [1.998, 9.888, 20.925], [7.99, 5.65, 24.92], [7.99, 7.062, 26.918], [1.998, 8.475, 26.918], [1.998, 9.888, 24.92], [7.99, 5.65, 28.916], [7.99, 7.062, 30.913], [1.998, 8.475, 30.913], [1.998, 9.888, 28.916], [3.995, 0.0, 16.93], [3.995, 1.412, 18.928], [5.993, 2.825, 18.928], [5.993, 4.238, 16.93], [3.995, 0.0, 20.925], [3.995, 1.412, 22.923], [5.993, 2.825, 22.923], [5.993, 4.238, 20.925], [3.995, 0.0, 24.92], [3.995, 1.412, 26.918], [5.993, 2.825, 26.918], [5.993, 4.238, 24.92], [3.995, 0.0, 28.916], [3.995, 1.412, 30.913], [5.993, 2.825, 30.913], [5.993, 4.238, 28.916], [3.995, 5.65, 16.93], [3.995, 7.062, 18.928], [5.993, 8.475, 18.928], [5.993, 9.888, 16.93], [3.995, 5.65, 20.925], [3.995, 7.062, 22.923], [5.993, 8.475, 22.923], [5.993, 9.888, 20.925], [3.995, 5.65, 24.92], [3.995, 7.062, 26.918], [5.993, 8.475, 26.918], [5.993, 9.888, 24.92], [3.995, 5.65, 28.916], [3.995, 7.062, 30.913], [5.993, 8.475, 30.913], [5.993, 9.888, 28.916]]}, "superlattice_after_relaxing": {"cell_A": [[7.99, 0.0, 0.0], [0.0, 11.3, 0.0], [0.0, 0.0, 31.912]], "symbols": ["Ga", "As", "Ga", "As", "Ga", "As", "Ga", "As", "Ga", "As", "Ga", "As", "Ga", "Sb", "Ga", "As", "Ga", "As", "Ga", "P", "Ga", "P", "Ga", "As", "Ga", "As", "Ga", "As", "Ga", "P", "Ga", "As", "Ga", "As", "Ga", "As", "Ga", "As", "Ga", "As", "Ga", "As", "Ga", "As", "Ga", "Sb", "Ga", "As", "Ga", "As", "Ga", "P", "Ga", "P", "Ga", "As", "Ga", "As", "Ga", "As", "Ga", "P", "Ga", "As", "Ge", "Ge", "Ge", "Ge", "Ge", "Ge", "Ge", "Ge", "Ge", "Ge", "Ge", "Ge", "Ge", "Ge", "Ge", "Ge", "Ge", "Ge", "Ge", "Ge", "Ge", "Ge", "Ge", "Ge", "Ge", "Ge", "Ge", "Ge", "Ge", "Ge", "Ge", "Ge", "Ge", "Ge", "Ge", "Ge", "Ge", "Ge", "Ge", "Ge", "Ge", "Ge", "Ge", "Ge", "Ge", "Ge", "Ge", "Ge", "Ge", "Ge", "Ge", "Ge", "Ge", "Ge", "Ge", "Ge", "Ge", "Ge", "Ge", "Ge", "Ge", "Ge", "Ge", "Ge"], "positions_A": [[0.0, 11.278, 0.978], [7.981, 1.341, 3.01], [2.008, 2.73, 2.966], [1.992, 4.209, 1.01], [7.985, -0.082, 5.009], [7.983, 1.349, 6.986], [2.042, 2.707, 6.965], [2.037, 4.13, 4.967], [7.936, 5.595, 0.941], [7.983, 6.963, 2.969], [2.004, 8.377, 2.992], [1.993, 9.839, 1.021], [7.99, 5.465, 4.886], [7.987, 6.977, 6.959], [2.135, 8.422, 6.965], [2.035, 9.842, 4.972], [3.995, -0.042, 0.968], [4.003, 1.342, 2.976], [5.98, 2.768, 2.931], [5.997, 4.191, 1.011], [4.001, 0.01, 5.018], [4.001, 1.349, 6.99], [5.946, 2.739, 7.003], [5.956, 4.129, 4.968], [4.048, 5.585, 0.98], [4.003, 6.966, 3.013], [5.987, 8.388, 3.0], [5.998, 9.839, 1.017], [3.999, 5.609, 5.042], [4.006, 6.977, 6.991], [5.863, 8.433, 6.957], [5.956, 9.846, 4.972], [-0.0, 11.209, 8.953], [7.978, 1.347, 10.943], [2.016, 2.734, 10.934], [2.022, 4.14, 8.949], [7.987, -0.093, 12.941], [7.991, 1.374, 14.907], [2.049, 2.759, 14.961], [2.029, 4.131, 12.929], [7.937, 5.447, 9.024], [7.981, 6.961, 10.946], [2.008, 8.384, 10.923], [2.028, 9.831, 8.948], [7.989, 5.476, 12.883], [7.991, 7.039, 14.934], [2.145, 8.493, 14.952], [2.026, 9.827, 12.907], [3.995, -0.023, 8.937], [4.002, 1.349, 10.948], [5.967, 2.775, 10.879], [5.959, 4.135, 8.94], [3.998, -0.026, 12.965], [3.994, 1.364, 14.922], [5.941, 2.758, 14.945], [5.96, 4.131, 12.908], [4.038, 5.568, 8.926], [4.003, 6.97, 10.945], [5.981, 8.399, 10.937], [5.963, 9.832, 8.95], [3.996, 5.599, 12.98], [3.994, 7.014, 14.913], [5.846, 8.487, 14.962], [5.963, 9.827, 12.924], [7.99, 0.007, 16.937], [7.991, 1.498, 18.899], [2.009, 2.911, 18.949], [2.03, 4.236, 16.906], [7.991, 0.087, 20.909], [7.991, 1.498, 22.914], [1.999, 2.91, 22.932], [1.992, 4.326, 20.939], [7.991, 0.085, 24.914], [7.993, 1.491, 26.917], [1.999, 2.905, 26.931], [2.0, 4.319, 24.933], [7.987, 0.094, 28.924], [7.984, 1.453, 30.956], [1.998, 2.85, 30.886], [1.998, 4.324, 28.926], [7.991, 5.577, 17.064], [7.991, 7.144, 18.941], [2.001, 8.569, 18.92], [2.037, 9.945, 16.896], [7.991, 5.748, 20.947], [7.991, 7.148, 22.942], [1.997, 8.558, 22.937], [1.991, 9.961, 20.933], [7.991, 5.73, 24.928], [7.992, 7.148, 26.914], [1.998, 8.565, 26.937], [2.0, 9.974, 24.933], [7.991, 5.737, 28.901], [7.979, 7.076, 30.929], [1.996, 8.477, 30.899], [1.998, 9.974, 28.948], [3.996, 0.103, 16.941], [3.996, 1.507, 18.945], [5.982, 2.911, 18.945], [5.961, 4.236, 16.897], [3.996, 0.062, 20.919], [3.996, 1.494, 22.912], [5.992, 2.911, 22.937], [6.0, 4.326, 20.939], [3.996, 0.088, 24.916], [3.994, 1.49, 26.918], [5.992, 2.901, 26.948], [5.991, 4.318, 24.944], [3.998, 0.093, 28.924], [4.001, 1.45, 30.957], [5.992, 2.885, 30.94], [5.993, 4.327, 28.945], [3.995, 5.712, 16.907], [3.996, 7.155, 18.9], [5.99, 8.569, 18.922], [5.954, 9.945, 16.899], [3.996, 5.731, 20.902], [3.996, 7.145, 22.908], [5.994, 8.558, 22.935], [6.001, 9.961, 20.933], [3.996, 5.736, 24.914], [3.994, 7.147, 26.915], [5.993, 8.559, 26.929], [5.992, 9.974, 24.93], [3.995, 5.739, 28.914], [4.006, 7.076, 30.956], [5.994, 8.498, 30.878], [5.993, 9.979, 28.926]]}, "run_times": ["r²SCAN+rVV10 relaxation of a strained layer in VASP, 2 runs (4 to 32 atoms): 65 to 1,734 s each on 16 vCPUs (AMD EPYC, Intel Xeon).", "r²SCAN and HSE06 levels of a strained layer in VASP, 2 runs (4 to 32 atoms): 246 to 3,711 s each on 16 vCPUs (AMD EPYC, Intel Xeon).", "r²SCAN levels of a strained layer, without and with spin–orbit coupling, in VASP, 2 runs (4 to 32 atoms): 62 to 708 s each on 16 vCPUs (AMD EPYC, Intel Xeon).", "r²SCAN relaxation of the superlattice in VASP (128 atoms): 2,298 s on 60 vCPUs (AMD EPYC)."]}